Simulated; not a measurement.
{"formula": "V6AuAs", "space_group": "Pm-3", "property": "Mössbauer parameters", "of": {"nucleus": "197Au"}, "method": {"name": "r²SCAN", "program": "dft", "known_error": "Those of linear gold(I) were 11 to 38% too small, and those of square-planar gold(III) up to 1.9 mm/s off, most of all where the measured one is near zero. These runs use the DFT code's usual PAW data, as the ground state did."}, "notes": ["The hyperfine field rests on the calculated magnetic order, leaves out its orbital and dipolar parts, which can be as large, and isn't given as a value. It has hardly been tested at this nucleus, and may be several times off.", "Spin–orbit coupling is left out, which can move the gradients at and beside Au. In our tests it moved some heavy elements' by next to nothing, and Bi's in Bi₂Se₃ by over half.", "The gradients are those of the magnetic state, whose order, uneven filling of the orbitals or slight distortion can give a site a gradient or an asymmetry that the structure's symmetry forbids.", "The line was fitted to shifts from −1.47 to +2.45 mm/s, so one outside that range may be further off.", "The remaining notes are on the crystal's structure and ground state.", "r²SCAN can give a metal moments that are too large, or that the real one lacks, and can choose the wrong order."], "caution": "The crystal's structure or ground state is in some doubt; see the notes after the results.", "structure": {"cell": {"a": 4.834}, "sites": [["V", "6f", 0.2548, 0, 0.5], ["Au", "1a", 0, 0, 0], ["As", "1b", 0.5, 0.5, 0.5]], "relaxed_in": "r²SCAN", "starting_structure": "a calculated one from the Open Quantum Materials Database"}, "values": {"sites": {"Au": {"isomer_shift_mm_per_s": null, "quadrupole_splitting_mm_per_s": 0.5, "Vzz_1e21_V_per_m2": 4.69, "asymmetry": 0, "Vzz_axis": "along ⟨111⟩", "contact_hyperfine_field_T": null}}}, "ground_state": {"method": "r²SCAN", "program": "dft", "energy_above_hull_meV_per_atom": 37, "magnetic_order": "antiferromagnetic"}, "notes_on_the_results": {"notes": ["The parameters are for atoms at rest. Velocities are for the γ ray of 77.3 keV. The splitting has the sign of eQVzz, for the ground level's tabulated quadrupole moment Q of +547 mb (Stone, IAEA, INDC(NDS)-0833, 2021).", "At Au the isomer shift comes out as +5.97 mm/s.", "At Au the calculation gives a contact hyperfine field of zero.", "By Löwdin's projections in the DFT code, Au's d orbitals hold 9.42 electrons, and dxy + dx²−y² − (dxz + dyz)/2 − dz² is +0.02, with z along the axis of Vzz. These counts move charge from anions to cations, so they compare only between sites with like neighbours, and to about 0.03 electron. A positive imbalance makes Vzz more positive, but uneven p orbitals, which aren't counted, often outweigh it.", "The isomer shift is against a source in Pt, from the density at the nucleus by a straight line that is fitted to the measured shifts of 12 sites. It misses those by nearly a fifth of their range, so the shift isn't given as a value.", "The structure's symmetry would allow no gradient at Au, but the magnetic order, or a distortion too slight to be shown, breaks that symmetry.", "The remaining notes are on the crystal's structure and ground state.", "In its magnetic order, a distortion strains the crystal by up to 0.7% and shifts atoms by up to 0.05 Å, which is averaged out in the structure that is given."]}, "run_times": {"this_property": ["r²SCAN single point with electric field gradients (8 atoms, 3,456 k-points, spin-polarised): 3.8 min on 16 vCPUs (Intel Xeon).", "r²SCAN single point with electric field gradients on a coarser k-mesh as a check (8 atoms, 2,000 k-points, spin-polarised): 55 s on 16 vCPUs (Intel Xeon).", "r²SCAN single point (8 atoms, 864 k-points, spin-polarised): 39 s on 16 vCPUs (AMD EPYC).", "Together these used 86 vCPU-minutes."]}}